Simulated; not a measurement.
{"subject": "Segregation of W in place of Al to the coincidence interface of Al3Sc(111) with two sheets of graphene", "series": ["Guests in place of Al at the coincidence interface of Al3Sc(111) with two sheets of graphene, in which the guest changes", "W in place of Al at the interfaces of Al3Sc (L12), in which the other material or the faces that meet changes"], "method": "Plane-wave PAW r²SCAN+rVV10, at a cutoff of 390 eV, with no spin–orbit coupling, zero-point energy or entropy. The periodic cell has 136 sites and one guest for every 0.87 nm² of the interface, 10.0 Å from its images. Its size is fixed, and its second interface, whose atoms are held, is 15.6 Å away across the Al3Sc. The learned potential PET-MAD proposed forms at the interface from 57 starts. r²SCAN+rVV10 relaxed 6 of those forms, mostly the likeliest to be lowest. The perfect crystal, in a cell of 108 sites, was searched likewise. Throughout, the perfect crystal included, the guest replaces one Al atom. It may prefer another sort of site, which isn't compared here. A guest beside a vacancy wasn't tried, and a large one may lie lower there. Nor was it tried on the sites of the C or inside that, where it may lie lower. Relaxations ran to 0.015 eV/Å, looser than the program's default, on 4 k-points with a Gaussian smearing of 0.25 eV. Each energy is a single point on 28 k-points, at a smearing of 0.15 eV, with a search for lower electronic states, extrapolated to no smearing. In those the program solves a few k-points and interpolates to the rest, which isn't its default, and the search's trials take a coarser mesh. The other cells' meshes are about as dense. The other methods are such single points on r²SCAN+rVV10's lowest structures, scaled to their own volume of Al3Sc: rev-vdW-DF2 (390 eV, lengths × 1.0035) and RPBE+D4 (390 eV, lengths × 0.9961). Neighbours are an element's atoms up to 1.25 times as far as its nearest. A segregation energy is a form's energy less that of the guest's lowest form in the perfect crystal, so a negative one means that the interface binds it. Whether the guest would dissolve or precipitate isn't tested.", "known_errors": "In our tests on 6 cases at interfaces, twice the area moved the lowest segregation energy by 0.04 eV on average (8% of the mean size, and at most 0.11 eV), and the change in the work of separation by 0.07 eV on average (8% of the mean size, and at most 0.18 eV). Harder searches on other potentials found a form over 0.05 eV lower, in the bulk or at the interface, in none of 20 random cases, and on the faces in 4 of 20. None of those tests had a compound wire or SiO2. ", "lab_check": "Too few measurements could be compared to pass or fail our segregation energies at interfaces. Against the only one, a loosely measured enthalpy at Al's interface with Al₂O₃, r²SCAN bound the guest too weakly, by 57% of the measured size.", "clean_interface": {"method": "r²SCAN+rVV10", "surface_cells_of_wire_and_partner": [3, 16], "angle_between_their_shortest_lattice_vectors_deg": 30.0, "wire_strain_percent": 0, "partner_principal_strains_percent": [1.8, 1.8], "wire_thickness_A": 15.6, "partner_thickness_A": 7.0, "wire_atoms_in_a_full_layer": 12, "wire_atoms_added_at_the_interface": 0, "wires_outer_layers": [{"atoms": 12, "spacing_from_the_partners_first_layer_A": 3.65}], "pairs_across_the_interface": {"Al-C": {"shortest_A": 3.61}, "Sc-C": {"shortest_A": 3.73}}, "work_of_separation_J_m2": 0.34, "work_of_parting_one_layer_within_the_wire_J_m2": 2.62, "found_by": "learned potentials' searches over translations and the number of the wire's formula units, with the lowest forms relaxed in r²SCAN+rVV10. The orientation and termination were chosen, and the interface was kept sharp."}, "in_the_perfect_crystal": [{"form": "in place of Al", "r²SCAN+rVV10": {"site_without_the_guest": {"neighbours": "4 Sc at a mean 2.89 Å and 8 Al at a mean 2.89 Å", "Voronoi_volume_A3": 17.0}, "guest_to_neighbours_A": {"Al": [2.79, 2.79, 2.79, 2.79, 2.79, 2.79, 2.79, 2.79], "Sc": [2.91, 2.91, 2.91, 2.91]}, "guest_Voronoi_volume_A3": 16.0, "largest_move_of_the_host_A": 0.1, "guest_Bader_charge_e": -2.07}}], "at_the_interface": [{"form": "in place of Al, 4.2 Å from the plane (the tightest site)", "such_places_per_nm2": 3.47, "r²SCAN+rVV10": {"site_without_the_guest": {"neighbours": "8 Al at a mean 2.91 Å and 4 Sc at a mean 2.89 Å", "Voronoi_volume_A3": 17.2}, "guest_to_neighbours_A": {"Al": [2.8, 2.8, 2.81, 2.81, 2.83, 2.83, 2.83, 2.83], "Sc": [2.86, 2.91, 2.91, 2.92]}, "guest_Voronoi_volume_A3": 16.3, "largest_move_of_the_host_A": 0.17, "guest_Bader_charge_e": -1.92, "segregation_energy_eV": 0.11}}, {"form": "in place of Al, 4.2 Å from the plane", "such_places_per_nm2": 3.47, "r²SCAN+rVV10": {"site_without_the_guest": {"neighbours": "8 Al at a mean 2.91 Å and 4 Sc at a mean 2.89 Å", "Voronoi_volume_A3": 17.2}, "guest_to_neighbours_A": {"Al": [2.8, 2.8, 2.81, 2.81, 2.83, 2.83, 2.83, 2.84], "Sc": [2.86, 2.91, 2.91, 2.92]}, "guest_Voronoi_volume_A3": 16.3, "largest_move_of_the_host_A": 0.16, "guest_Bader_charge_e": -1.92, "segregation_energy_eV": 0.11}}, {"form": "in place of Al, 4.2 Å from the plane", "such_places_per_nm2": 3.47, "r²SCAN+rVV10": {"site_without_the_guest": {"neighbours": "8 Al at a mean 2.91 Å and 4 Sc at a mean 2.89 Å", "Voronoi_volume_A3": 17.2}, "guest_to_neighbours_A": {"Al": [2.8, 2.81, 2.81, 2.81, 2.83, 2.83, 2.83, 2.84], "Sc": [2.86, 2.9, 2.91, 2.91]}, "guest_Voronoi_volume_A3": 16.3, "largest_move_of_the_host_A": 0.17, "guest_Bader_charge_e": -1.91, "segregation_energy_eV": 0.12}}, {"form": "in place of Al, 1.8 Å from the plane", "such_places_per_nm2": 3.47, "r²SCAN+rVV10": {"site_without_the_guest": {"neighbours": "6 Al at a mean 2.90 Å, 3 Sc at a mean 2.94 Å and 10 C at a mean 4.16 Å", "Voronoi_volume_A3": 21.4}, "guest_to_neighbours_A": {"Al": [2.75, 2.75, 2.78, 2.79, 2.79, 2.79], "Sc": [2.82, 2.87, 2.87], "C": [3.76, 4.01, 4.02, 4.07, 4.47, 4.47, 4.52, 4.53, 4.58, 4.58, 4.68]}, "guest_Voronoi_volume_A3": 19.7, "largest_move_of_the_host_A": 0.16, "guest_Bader_charge_e": -1.89, "segregation_energy_eV": 1.03}}, {"form": "in place of Al, 1.8 Å from the plane", "such_places_per_nm2": 3.47, "r²SCAN+rVV10": {"site_without_the_guest": {"neighbours": "6 Al at a mean 2.90 Å, 3 Sc at a mean 2.93 Å and 12 C at a mean 4.26 Å", "Voronoi_volume_A3": 21.3}, "guest_to_neighbours_A": {"Al": [2.76, 2.76, 2.79, 2.79, 2.79, 2.79], "Sc": [2.82, 2.87, 2.87]}, "guest_Voronoi_volume_A3": 19.8, "largest_move_of_the_host_A": 0.18, "guest_Bader_charge_e": -1.87, "segregation_energy_eV": 1.03}}, {"form": "off its site, 2.2 Å from the plane, with one Al site (the roomiest) left empty 2.9 Å away", "such_places_per_nm2": 3.47, "r²SCAN+rVV10": {"site_without_the_guest": {"neighbours": "6 Al at a mean 2.90 Å, 3 Sc at a mean 2.94 Å and 10 C at a mean 4.16 Å", "Voronoi_volume_A3": 21.4}, "guest_off_that_site_A": 2.88, "guest_to_neighbours_A": {"Al": [2.42, 2.65, 2.7, 2.72], "Sc": [2.71, 2.74, 2.87]}, "guest_Voronoi_volume_A3": 19.2, "largest_move_of_the_host_A": 1.98, "guest_Bader_charge_e": -2.63, "segregation_energy_eV": 2.91}}], "lowest_form": {"segregation_energy_eV": {"r²SCAN+rVV10": 0.11, "rev-vdW-DF2": 0.14, "RPBE+D4": 0.14}, "agreement": "The methods agree on the sign. In r²SCAN+rVV10, rev-vdW-DF2 and RPBE+D4 the guest prefers the bulk. They span 0.03 eV, or 21% of the largest."}, "cohesion": {"method": "The cell is parted between its two materials by 13 Å of vacuum, with a dipole correction, and relaxed. The change in the work of separation is the guest's energy on the faces less that in its lowest form at the interface (Rice and Wang's measure), so a positive one strengthens it and a negative one embrittles it. This is ideal brittle parting, with no plasticity, and it matters only as far as the guest gathers there. r²SCAN+rVV10 relaxed 2 of the potential's forms on the faces. The two materials stay joined at the cell's second interface.", "lab_check": "This sort missed its lab check, of the sign of a guest's effect on adhesion. With the guest in the lowest form that counted on either face, r²SCAN (in some cases r²SCAN+rVV10) had the right sign in 12 of 13 cases where it lowers a measured adhesion, and in 6 of 11 where it raises one (3 of 11 before we found values on oxides' faces unsound, and stopped counting them). With the guest kept on the wire's face those were 9 of 13 and 9 of 11. Most of the measurements are loose, and a bare face can be far more reactive than a real one.", "with_the_guest_on_the_face_of_the_wire": {"form": "in place of Al, 2.5 Å beneath the outermost plane of the face of Al3Sc", "r²SCAN+rVV10": {"site_without_the_guest": {"neighbours": "8 Al at a mean 2.91 Å and 4 Sc at a mean 2.88 Å", "Voronoi_volume_A3": 17.3}, "guest_to_neighbours_A": {"Al": [2.8, 2.8, 2.81, 2.81, 2.83, 2.83, 2.84, 2.84], "Sc": [2.84, 2.91, 2.91, 2.92]}, "guest_Voronoi_volume_A3": 16.3, "largest_move_of_the_host_A": 0.16, "guest_Bader_charge_e": -1.91, "change_in_work_function_eV": -0.08, "segregation_energy_eV": 0.15}, "change_in_work_of_separation_eV_per_guest": {"r²SCAN+rVV10": 0.04, "rev-vdW-DF2": 0.02, "RPBE+D4": 0.01}, "at_this_coverage": {"r²SCAN+rVV10": {"J_m2": 0.01, "percent_of_the_clean_work": 2.2}}, "agreement": "In r²SCAN+rVV10, rev-vdW-DF2 and RPBE+D4 the value is within 0.05 eV of zero."}, "with_the_guest_on_the_face_of_the_other_material": "No form there counted, so there's no value, though that parting may be the easier one."}, "structure": {"about": "The lowest form at the interface, relaxed in r²SCAN+rVV10, in Å, from the guest outwards. The interface is normal to z.", "cell": [[8.655, 4.997, 0.0], [-8.655, 4.997, 0.0], [0.0, 0.0, 22.606]], "atoms": "W 0.00 0.00 0.00; Al 2.80 -0.03 -0.01; Al 1.42 -2.42 -0.01; Al -2.81 0.00 -0.04; Al -1.41 2.43 -0.04; Al -0.03 1.61 -2.33; Al 0.09 -1.67 2.29; Al 1.49 0.76 2.29; Al -1.41 -0.79 -2.33; Sc -1.42 0.82 2.34; Sc 1.46 2.51 -0.06; Sc -1.44 -2.52 -0.07; Sc 1.45 -0.84 -2.40; Al -2.89 1.66 -2.41; Al 2.90 -1.67 2.40; Al 2.89 1.66 -2.41; Al 0.00 -3.34 -2.42; Al -0.03 3.36 2.44; Al -2.92 -1.66 2.45; Al -0.02 4.98 -0.02; Al -4.32 -2.47 -0.02; Al -4.32 0.76 2.36; Al -2.82 3.36 2.37; Sc -4.32 2.49 -0.08; Sc 4.37 0.82 2.28; Al 1.43 4.14 -2.42; Al -2.87 -3.32 -2.42; Al 4.33 -0.83 -2.40; Sc -4.33 -0.83 -2.41; Al -1.40 -4.18 2.42; Al 2.92 3.30 2.43; Al 1.43 0.83 -4.75; Al -0.01 -1.66 -4.75; Sc -1.46 0.83 -4.78; Al -5.72 -0.01 -0.03; Al 5.80 -0.04 -0.03; Al -0.01 3.32 -4.77; Al 2.87 -1.66 -4.77; Al -2.89 -1.66 -4.77; C -0.65 -0.28 6.02; C 0.80 -0.28 6.03; C -1.37 0.97 6.02; C 1.52 0.97 6.04; C -1.37 -1.53 6.03; C 1.52 -1.53 6.03; C -0.65 2.22 6.03; Al -5.78 1.66 -2.40; C 0.79 2.22 6.04; Sc 4.33 0.84 -4.78; Al 2.88 3.33 -4.78; Al -4.34 0.83 -4.77; C -0.65 -2.78 6.03; C 0.79 -2.78 6.02; C -2.81 0.97 6.02; C 2.96 0.97 6.05; C -2.81 -1.53 6.04; C 2.96 -1.53 6.03; C -3.53 -0.28 6.04; C 3.68 -0.28 6.04; C -1.37 3.47 6.04; C 1.52 3.46 6.04; Al -0.02 0.00 -7.17; C -3.53 2.22 6.03; C -1.37 -4.03 6.04; C 1.52 -4.03 6.02; C 3.68 2.22 6.05; C -3.53 -2.78 6.05; Sc -7.18 0.80 2.28; C 3.68 -2.78 6.03; Sc 7.21 -0.83 -2.41; Sc 1.44 2.49 -7.10; Sc -1.45 -2.50 -7.10; Al 5.76 -1.66 -4.77; Al -1.45 2.46 -7.17; Al -2.87 0.01 -7.17; Al 2.90 0.01 -7.17; Al 1.44 -2.54 -7.16; C -4.98 -0.28 6.04; C 5.12 -0.28 6.04; C -5.70 0.97 6.02; C -5.70 -1.53 6.04; C 5.84 0.97 6.05; C 5.84 -1.53 6.04; Al 7.21 0.83 -4.78; Sc -4.33 2.49 -7.11; Sc -7.22 0.82 -4.77; Al 4.32 2.47 -7.17; Al 5.75 0.01 -7.17; Al -5.79 0.00 -7.17; C 0.00 0.82 9.39; C 0.72 -0.43 9.39; C 0.00 -1.68 9.38; C -1.44 0.82 9.39; Sc 1.44 -0.85 -9.47; C 0.72 2.07 9.39; C -1.44 -1.68 9.39; C -2.17 -0.43 9.39; C 2.16 -0.43 9.40; Al -0.03 1.63 -9.61; Al -1.45 -0.82 -9.61; C 0.72 -2.93 9.37; C 2.16 2.07 9.39; C -2.17 2.07 9.39; C 2.88 0.82 9.39; C -7.86 -0.28 6.03; C 0.00 3.32 9.38; C 2.88 -1.68 9.38; C 8.01 -0.28 6.04; C 2.16 -2.93 9.37; C -1.44 3.32 9.39; C -2.17 -2.93 9.39; C -3.61 -0.43 9.39; Al -2.86 1.64 -9.61; Al 2.91 1.64 -9.61; Al 0.03 -3.36 -9.60; C 0.00 -4.18 9.37; C -3.61 2.07 9.39; C 2.88 3.32 9.38; C -4.33 0.82 9.38; C 4.33 0.82 9.39; Sc -1.44 4.15 -9.47; Sc -4.33 -0.85 -9.47; C 0.72 4.57 9.37; C 4.33 -1.68 9.39; C -4.33 -1.68 9.40; Al 4.33 -0.82 -9.61; C 5.05 -0.43 9.39; C 5.05 2.07 9.39; C -5.77 0.82 9.37; Al -8.64 0.01 -7.17; Al 5.74 1.64 -9.61; Al -5.80 1.64 -9.60; C -6.49 -0.43 9.37; C 6.49 -0.43 9.40; C 7.21 0.82 9.38; Al -7.21 -0.82 -9.60"}, "run_times": ["r²SCAN+rVV10 stresses of the perfect crystal, for its lattice, in the DFT code (4 atoms): 7 s on 16 vCPUs (AMD EPYC).", "relaxations with the learned potential PET-MAD, which propose the guest's sites, 3 runs (108 to 136 atoms): 72 to 203 s each on 16 vCPUs (AMD EPYC, Intel Xeon).", "r²SCAN+rVV10 relaxation, 15 runs (108 to 136 atoms): 70 to 691 s each on 8 vCPUs (AMD EPYC, Intel Xeon, Intel Xeon 6975P-C).", "r²SCAN+rVV10 single point, with a search for lower electronic states, in the DFT code, 2 runs (108 atoms): 335 to 710 s each on 8 vCPUs (AMD EPYC, Intel Xeon).", "rev-vdW-DF2 stresses of the perfect crystal, for its lattice, in the DFT code (4 atoms): 7 s on 16 vCPUs (AMD EPYC).", "rev-vdW-DF2 single point, with a search for lower electronic states, in the DFT code, 2 runs (108 atoms): 135 to 263 s each on 8 vCPUs (AMD EPYC, Intel Xeon).", "RPBE+D4 stresses of the perfect crystal, for its lattice, in the DFT code (4 atoms): 8 s on 16 vCPUs (AMD EPYC).", "RPBE+D4 single point, with a search for lower electronic states, in the DFT code, 2 runs (108 atoms): 75 to 163 s each on 8 vCPUs (AMD EPYC, Intel Xeon).", "r²SCAN+rVV10 single point, with a search for lower electronic states, in the DFT code, 2 runs (136 atoms): 21 to 27 s each on one H200.", "r²SCAN+rVV10 single point, with a search for lower electronic states, in the DFT code, 6 runs (136 atoms): 251 to 432 s each on 16 vCPUs (AMD EPYC, AMD EPYC 9755, Intel Xeon).", "rev-vdW-DF2 single point, with a search for lower electronic states, in the DFT code (136 atoms): 205 s on 16 vCPUs (Intel Xeon).", "rev-vdW-DF2 single point, with a search for lower electronic states, in the DFT code, 2 runs (136 atoms): 15 to 18 s each on one H200.", "RPBE+D4 single point, with a search for lower electronic states, in the DFT code (136 atoms): 202 s on 16 vCPUs (Intel Xeon).", "RPBE+D4 single point, with a search for lower electronic states, in the DFT code, 2 runs (136 atoms): 15 to 17 s each on one H200.", "r²SCAN+rVV10 single point, with a search for lower electronic states, in the DFT code (136 atoms): 37 s on one H100.", "rev-vdW-DF2 single point, with a search for lower electronic states, in the DFT code (136 atoms): 24 s on one H100.", "RPBE+D4 single point, with a search for lower electronic states, in the DFT code (136 atoms): 20 s on one H100."]}